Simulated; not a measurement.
{"formula": "NiGa2VO6", "space_group": "C2/c", "property": "refractive index and optical absorption", "method": {"name": "r²SCAN+U by independent particles, moved to HSE06's gap, without excitons, local fields, phonons or spin–orbit coupling", "program": "dft", "known_error": "We have no test on magnets, and in our tests on 54 other crystals with direct gaps over 1.2 eV, it missed the refractive index measured below the gap by 3% on average."}, "notes": ["The onsets share the error of HSE06's gap. In our tests on 44 magnetic insulators of 3d metals, HSE06 missed the measured gap, mostly an edge of absorption, by 0.7 eV on average, and was usually too wide.", "The remaining notes are on the crystal's structure and ground state.", "In our tests on oxides, the gap in r²SCAN with a U missed measured ones by 0.5 eV on average, and was about as often too wide as too narrow.", "r²SCAN+U can choose the wrong magnetic order, or give one to a crystal that really has none."], "caution": "Some of these results are doubtful; see the notes after them.", "structure": {"cell": {"a": 9.537, "b": 8.871, "c": 5.123, "beta": 99.75}, "sites": [["Ni", "4e", 0, 0.0873, 0.25], ["Ga", "8f", 0.1907, 0.4075, 0.3054], ["V", "4e", 0, 0.7407, 0.25], ["O", "8f", 0.104, 0.259, 0.0863], ["O", "8f", 0.1133, 0.0935, 0.6308], ["O", "8f", 0.1338, 0.4131, 0.6326]], "relaxed_in": "r²SCAN+U (U = 2.4 eV on Ni and 1 eV on V)", "starting_structure": "a calculated one from the Alexandria database"}, "values": {"refractive_index_at_long_wavelengths": 2.04, "electronic_permittivity": 4.18, "refractive_index_at_589_nm": 2.11, "refractive_index_at_589_nm_by_polarisation": {"at 17° from a": 2.0, "along b": 2.02, "at 26° from c": 2.28}, "birefringence_at_long_wavelengths": 0.238, "birefringence_at_589_nm": 0.282, "abbe_number": 21, "onset_of_direct_absorption_at_1_per_μm_eV": 3.2, "onset_above_band_gap_eV": 0.05, "onset_of_direct_absorption_at_10_per_μm_eV": 3.92, "direct_absorption_at_589_nm_per_μm": 0, "efficiency_of_an_ideal_solar_cell_0.5_μm_thick_by_direct_absorption_percent": 2.4}, "ground_state": {"method": "r²SCAN+U", "program": "dft", "energy_above_hull_meV_per_atom": 45, "magnetic_order": "antiferromagnetic"}, "notes_on_the_results": {"notes": ["Every transition is moved up by 1.65 eV, which makes the least direct gap 3.20 eV, as in HSE06. The band gap in HSE06 is 3.14 eV, and without phonons nothing is absorbed between the two.", "The transition across r²SCAN+U's least direct gap is weak: its Kane energy 2|p|²/m is 0.02 eV, as a mean over polarisations. No transition at that point up to 3.0 eV higher has a mean Kane energy of 1 eV.", "Some polarisation reaches 1 per μm at 3.20 eV, and at 3.89 eV all of them do, a spread of 0.69 eV. The first polarisation lies at 11° from b and the last at 46° from b, 57° apart. In between, the strongest absorption falls back to 0.82 per μm, at 3.76 eV.", "Up to 10 eV, the mean ε₂, smoothed by 0.1 eV, has 5 peaks, of which the lowest in energy and the most prominent are 0.42 at 3.4 eV, 1.5 at 4.0 eV, 2.5 at 4.8 eV and 4.5 at 8.3 eV.", "Sunlight (AM1.5G) offers 1.2 mA/cm² above the band gap of 3.14 eV, of which a film 500 nm thick on a mirror, with no reflection at its front, absorbs 0.9 by direct transitions. With only the radiative loss of a perfect absorber with that gap, a film's efficiency would be 2.4%. That is as uncertain as the absorption near the edge.", "The shift exceeds the gap that it corrects, so the strength of the absorption near the edge is uncertain. Where that absorption is strong, the index is uncertain too, even at long wavelengths. In a magnet one shift for all transitions is crude, and those within an ion's own shell, which colour many such crystals, are missing."]}, "run_times": {"this_property": ["HSE06 single point with band energies (40 atoms, 16 k-points, bands at 5 k-points, spin-polarised): 1.8 min on 16 vCPUs (AMD EPYC).", "r²SCAN+U single point with independent-particle optics (40 atoms, 112 k-points, 56-point k-mesh for the optics, 327 bands, k·p interpolation between the k-points, spin-polarised): 3.2 min on 16 vCPUs (AMD EPYC).", "r²SCAN+U single point with independent-particle optics (40 atoms, 112 k-points, 1 k-point for the optics, 93 empty bands, spin-polarised): 2.0 min on 16 vCPUs (AMD EPYC).", "Together these used 1.9 vCPU-hours."]}}